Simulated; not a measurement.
{"material": "Mo₂N on InAlAs₂(001)", "family": "metallic compounds on III–V and II–VI semiconductors", "design": {"semiconductor": "InAlAs2", "face": "(001)", "contact": "Mo2N"}, "name": "Mo₂N on InAlAs₂(001)", "semiconductor": "InAlAs2", "semiconductor_face": "(001)", "contact": "Mo2N", "contact_structure": "relaxed from COD 1541975", "contact_space_group": "I4_1/amd", "spin": "none, so any magnetic order is left out", "terminating_element": null, "segregated_element": null, "method": "Periodic cells of alternating semiconductor and contact, each with two interfaces and its own orientation of the contact, which takes the strain. The learned potential PET-MAD chose each cell's endings and arrangement. Our DFT code then relaxed all but the semiconductor's middle in r²SCAN (PAW, 480 eV). A barrier joins r²SCAN's Fermi level to the bulk's HSE06 band edges through the electrostatic potential in that middle, with spin–orbit coupling in the valence edge. It and the interface energy are means of the cell's two interfaces. The interface energy is against the bulk semiconductor and the strained contact, whose strain energy is the learned potential's, at the chemical potentials given, which are in the middle of any range that is left free, and against the pure element for any added atoms. That with no reservoir has each cell at the potentials that favour it least, of those that the two crystals allow with the difference between the two mixed elements held as given. A relaxation has settled once its forces are under 0.12 eV/Å and the next step promises under 0.03 eV, or once they are under 0.35 eV/Å and two steps have gained under 0.03 eV.", "check_against_measurements": {"summary": "This method failed its comparison with measurements on such contacts. Against 47 published barriers of cleanly laid contacts on III–V crystals, nearly all pure metals and two on an antimony-covered face, it was 0.30 eV off (root mean square), and 0.19 eV too low on average. The difference between two contacts on one crystal was 0.22 eV off, which is worse than the 0.17 eV of predicting none, though the difference between two semiconductors under one metal did beat that. These compounds, the ordered alloys and interface energies are unchecked. So these values are this method's, and aren't known to be a real contact's.", "properties": {}}, "notes": ["with one cell, the barrier is that of the arrangement found, and another search could give a different one", "arsenic's chemical potential is against its layers as r²SCAN relaxed them, which lie much further apart than in grey arsenic", "every interface is clean and at 0 K; the search lets the outer 3 to 4 Å of each crystal mix, which for a reactive metal can take up most or all of the contact, as that may be only 11 Å thick", "the search is short and can miss the lowest arrangement, and the barriers have no image lowering or band bending", "the k-mesh is shifted to leave out the zone's centre, so states at a band's very edge aren't sampled; a negative barrier means that the Fermi level lies in the band, and its size is rough", "VASP supplied the band edges' small steps from the k-mesh to the true extrema, and the spin–orbit shift", "the two mixed elements' chemical potentials differ as the energies of formation of InAs and AlAs do, or as nearly as the contact allows", "InAlAs₂ is an ordered crystal, which stands for the alloy with equal parts"], "caution": "Some of these results are doubtful; see the notes after them.", "electron_barrier_eV": 0.25, "hole_barrier_eV": 1.11, "hse06_band_gap_eV": 1.36, "interface_energy_J_per_m2": 0.62, "interface_energy_with_no_reservoir_J_per_m2": 0.8, "values_are": "means over the cells", "cells_without_a_result": 0, "barrier_standard_error_eV": 0.14, "barrier_standard_error_is": "from the 0.14 eV by which such a contact's cells usually scatter", "chemical_potentials_against_the_elements_eV": {"In": -0.37, "Al": -0.85, "As": -0.37, "Mo": -0.24, "N": -0.48}, "cells": [{"contact_face": "(001)", "contact_strains_percent": [-2.4, -2.4], "area_angstrom2": 69.1, "formula": "Al16As36In16Mo64N32", "electron_barrier_eV": 0.25, "hole_barrier_eV": 1.11, "interface_energy_J_per_m2": 0.62, "k_mesh": [4, 4, 1], "largest_force_eV_per_angstrom": 0.087, "relaxation_settled": true, "thickest_mixed_layer_angstrom": 0.0, "contact_atoms": 96, "contact_atoms_over_3.6_angstrom_from_the_semiconductors": 72, "structure_from_the_learned_potential": {"lattice_angstrom": [[8.311, 0.0, 0.0], [0.0, 8.311, 0.0], [2.079, -0.022, 41.596]], "species": ["N", "N", "N", "N", "Mo", "Mo", "Mo", "Mo", "Mo", "Mo", "Mo", "Mo", "Mo", "Mo", "Mo", "Mo", "Mo", "Mo", "Mo", "Mo", "N", "N", "N", "N", "As", "As", "As", "As", "In", "In", "In", "In", "As", "As", "As", "As", "Al", "Al", "Al", "Al", "As", "As", "As", "As", "In", "In", "In", "In", "As", "As", "As", "As", "Al", "Al", "Al", "Al", "As", "As", "As", "As", "In", "In", "In", "In", "As", "As", "As", "As", "Al", "Al", "Al", "Al", "As", "As", "As", "As", "In", "In", "In", "In", "As", "As", "As", "As", "Al", "Al", "Al", "Al", "As", "As", "As", "As", "N", "N", "N", "N", "Mo", "Mo", "Mo", "Mo", "Mo", "Mo", "Mo", "Mo", "Mo", "Mo", "Mo", "Mo", "Mo", "Mo", "Mo", "Mo", "N", "N", "N", "N", "N", "N", "N", "N", "Mo", "Mo", "Mo", "Mo", "Mo", "Mo", "Mo", "Mo", "Mo", "Mo", "Mo", "Mo", "Mo", "Mo", "Mo", "Mo", "N", "N", "N", "N", "N", "N", "N", "N", "Mo", "Mo", "Mo", "Mo", "Mo", "Mo", "Mo", "Mo", "Mo", "Mo", "Mo", "Mo", "Mo", "Mo", "Mo", "Mo", "N", "N", "N", "N"], "cartesian_positions_angstrom": [[4.164, 4.16, -15.703], [4.164, 8.316, -15.703], [8.32, 4.159, -15.703], [8.32, 8.316, -15.704], [8.322, 6.239, -15.528], [4.167, 6.239, -15.526], [4.167, 2.084, -15.524], [8.322, 2.083, -15.523], [6.243, 8.323, -15.472], [2.087, 8.322, -15.472], [6.243, 4.169, -15.472], [2.087, 4.17, -15.472], [6.242, 6.24, -13.634], [2.087, 6.241, -13.634], [4.165, 0.015, -13.609], [4.166, 4.169, -13.609], [8.321, 4.17, -13.609], [8.321, 0.014, -13.609], [2.086, 2.085, -13.631], [6.242, 2.086, -13.631], [8.317, 6.246, -13.438], [4.161, 6.246, -13.437], [4.161, 2.09, -13.434], [8.317, 2.09, -13.434], [6.241, 8.32, -11.866], [2.085, 4.165, -11.866], [2.085, 8.321, -11.866], [6.241, 4.165, -11.866], [6.238, 2.087, -10.195], [2.082, 2.088, -10.195], [6.238, 6.243, -10.195], [2.082, 6.243, -10.195], [8.316, 2.086, -8.621], [4.161, 2.086, -8.621], [4.16, 6.241, -8.623], [8.316, 6.241, -8.623], [0.004, 0.006, -7.256], [0.004, 4.164, -7.255], [4.159, 8.318, -7.256], [4.159, 4.164, -7.255], [6.237, 0.001, -5.918], [6.237, 4.156, -5.918], [2.081, 0.001, -5.918], [2.081, 4.156, -5.918], [6.233, 6.233, -4.298], [6.233, 2.078, -4.298], [2.078, 6.233, -4.298], [2.078, 2.078, -4.298], [0.0, 6.233, -2.695], [0.0, 2.078, -2.695], [4.156, 6.233, -2.695], [4.156, 2.078, -2.695], [0.0, 0.0, -1.348], [0.0, 4.156, -1.348], [4.156, 8.311, -1.348], [4.156, 4.156, -1.348], [6.233, 0.0, 0.0], [6.233, 4.156, 0.0], [2.078, 0.0, 0.0], [2.078, 4.156, 0.0], [6.233, 6.233, 1.603], [6.233, 2.078, 1.603], [2.078, 6.233, 1.603], [2.078, 2.078, 1.603], [0.0, 6.233, 3.206], [0.0, 2.078, 3.206], [4.156, 6.233, 3.206], [4.156, 2.078, 3.206], [0.0, 0.0, 4.554], [0.0, 4.156, 4.554], [4.156, 8.311, 4.554], [4.156, 4.156, 4.554], [6.233, -0.007, 5.913], [6.233, 4.149, 5.915], [2.077, -0.007, 5.914], [2.077, 4.149, 5.915], [6.228, 6.227, 7.506], [6.228, 2.07, 7.506], [2.072, 6.227, 7.506], [2.072, 2.071, 7.506], [8.307, 6.218, 9.121], [4.151, 6.219, 9.121], [8.307, 2.064, 9.121], [4.152, 2.064, 9.122], [4.167, 4.14, 10.429], [0.011, 4.14, 10.429], [0.011, 8.296, 10.429], [4.167, 8.296, 10.429], [2.09, 4.131, 11.809], [6.245, 8.287, 11.809], [2.09, 8.287, 11.81], [6.245, 4.132, 11.81], [-0.002, 6.208, 13.355], [-0.002, 2.052, 13.356], [4.153, 6.208, 13.355], [4.153, 2.052, 13.356], [6.235, 6.212, 13.5], [2.079, 2.056, 13.5], [2.079, 6.212, 13.5], [6.235, 2.056, 13.501], [4.226, 4.13, 13.57], [0.071, 4.13, 13.57], [4.227, 8.286, 13.57], [0.071, 8.286, 13.57], [6.254, 4.139, 15.422], [2.098, 8.295, 15.422], [6.254, 8.296, 15.423], [2.098, 4.141, 15.423], [8.303, 6.211, 15.439], [4.147, 2.056, 15.44], [4.146, 6.211, 15.439], [8.302, 2.056, 15.44], [4.169, 4.134, 15.667], [4.169, 8.289, 15.667], [0.014, 4.133, 15.667], [0.014, 8.289, 15.667], [6.247, 8.29, 17.539], [6.247, 4.135, 17.539], [2.091, 8.29, 17.539], [2.091, 4.134, 17.539], [6.252, 6.214, 17.735], [6.252, 2.059, 17.733], [2.096, 6.214, 17.734], [2.096, 2.059, 17.734], [4.17, 8.29, 17.798], [4.17, 4.135, 17.798], [0.015, 8.29, 17.798], [0.015, 4.135, 17.798], [4.169, 6.215, 19.564], [4.17, 2.059, 19.563], [0.014, 6.215, 19.564], [0.014, 2.059, 19.563], [2.09, 8.293, 19.654], [2.09, 4.137, 19.654], [6.246, 8.292, 19.654], [6.246, 4.137, 19.654], [2.089, 2.058, 19.855], [2.089, 6.214, 19.856], [6.245, 2.058, 19.855], [6.244, 6.214, 19.857], [4.168, 2.06, 21.688], [4.168, 6.215, 21.69], [0.012, 2.059, 21.688], [0.012, 6.215, 21.69], [4.167, 8.295, 21.895], [4.167, 4.139, 21.895], [0.012, 8.295, 21.895], [0.012, 4.139, 21.895], [2.09, 2.059, 21.976], [2.09, 6.215, 21.977], [6.246, 2.059, 21.976], [6.246, 6.215, 21.977], [2.09, 8.293, 23.754], [2.09, 4.143, 23.754], [6.245, 8.298, 23.755], [6.245, 4.138, 23.755], [0.01, 2.061, 23.804], [0.013, 6.217, 23.807], [4.169, 2.061, 23.804], [4.165, 6.217, 23.807], [0.009, 4.137, 24.012], [0.009, 8.294, 24.012], [4.164, 4.137, 24.012], [4.165, 8.294, 24.012]]}, "structure_relaxed_in_r2scan": {"lattice_angstrom": [[8.311, 0.0, 0.0], [0.0, 8.311, 0.0], [2.081, -0.019, 41.748]], "species": ["N", "N", "N", "N", "Mo", "Mo", "Mo", "Mo", "Mo", "Mo", "Mo", "Mo", "Mo", "Mo", "Mo", "Mo", "Mo", "Mo", "Mo", "Mo", "N", "N", "N", "N", "As", "As", "As", "As", "In", "In", "In", "In", "As", "As", "As", "As", "Al", "Al", "Al", "Al", "As", "As", "As", "As", "In", "In", "In", "In", "As", "As", "As", "As", "Al", "Al", "Al", "Al", "As", "As", "As", "As", "In", "In", "In", "In", "As", "As", "As", "As", "Al", "Al", "Al", "Al", "As", "As", "As", "As", "In", "In", "In", "In", "As", "As", "As", "As", "Al", "Al", "Al", "Al", "As", "As", "As", "As", "N", "N", "N", "N", "Mo", "Mo", "Mo", "Mo", "Mo", "Mo", "Mo", "Mo", "Mo", "Mo", "Mo", "Mo", "Mo", "Mo", "Mo", "Mo", "N", "N", "N", "N", "N", "N", "N", "N", "Mo", "Mo", "Mo", "Mo", "Mo", "Mo", "Mo", "Mo", "Mo", "Mo", "Mo", "Mo", "Mo", "Mo", "Mo", "Mo", "N", "N", "N", "N", "N", "N", "N", "N", "Mo", "Mo", "Mo", "Mo", "Mo", "Mo", "Mo", "Mo", "Mo", "Mo", "Mo", "Mo", "Mo", "Mo", "Mo", "Mo", "N", "N", "N", "N"], "cartesian_positions_angstrom": [[4.157, 4.155, -15.796], [4.157, 8.31, -15.796], [8.313, 4.155, -15.796], [8.313, 8.311, -15.796], [8.313, 6.234, -15.635], [4.157, 6.234, -15.635], [4.157, 2.078, -15.634], [8.313, 2.078, -15.634], [6.235, 8.318, -15.557], [2.08, 8.318, -15.557], [6.235, 4.163, -15.557], [2.08, 4.163, -15.557], [6.235, 6.227, -13.788], [2.08, 6.226, -13.788], [4.157, -0.007, -13.687], [4.157, 4.148, -13.687], [8.313, 4.148, -13.687], [8.313, -0.008, -13.687], [2.08, 2.071, -13.788], [6.235, 2.071, -13.788], [8.313, 6.227, -13.557], [4.157, 6.227, -13.557], [4.157, 2.071, -13.556], [8.313, 2.071, -13.556], [6.235, 8.31, -11.911], [2.079, 4.155, -11.911], [2.079, 8.31, -11.911], [6.235, 4.155, -11.911], [6.234, 2.076, -10.233], [2.078, 2.076, -10.233], [6.234, 6.232, -10.233], [2.078, 6.232, -10.233], [8.312, 2.079, -8.622], [4.156, 2.079, -8.622], [4.156, 6.235, -8.623], [8.312, 6.235, -8.623], [0.001, 0.001, -7.265], [0.001, 4.157, -7.265], [4.156, 8.312, -7.265], [4.156, 4.157, -7.265], [6.234, 0.001, -5.903], [6.234, 4.155, -5.903], [2.078, 0.001, -5.903], [2.078, 4.155, -5.903], [6.233, 6.233, -4.298], [6.233, 2.078, -4.298], [2.078, 6.233, -4.298], [2.078, 2.078, -4.298], [0.0, 6.233, -2.695], [0.0, 2.078, -2.695], [4.156, 6.233, -2.695], [4.156, 2.078, -2.695], [0.0, 0.0, -1.348], [0.0, 4.156, -1.348], [4.156, 8.311, -1.348], [4.156, 4.156, -1.348], [6.233, 0.0, 0.0], [6.233, 4.156, 0.0], [2.078, 0.0, 0.0], [2.078, 4.156, 0.0], [6.233, 6.233, 1.603], [6.233, 2.078, 1.603], [2.078, 6.233, 1.603], [2.078, 2.078, 1.603], [0.0, 6.233, 3.206], [0.0, 2.078, 3.206], [4.156, 6.233, 3.206], [4.156, 2.078, 3.206], [0.0, 0.0, 4.554], [0.0, 4.156, 4.554], [4.156, 8.311, 4.554], [4.156, 4.156, 4.554], [6.234, -0.002, 5.91], [6.234, 4.154, 5.91], [2.078, -0.002, 5.91], [2.078, 4.154, 5.91], [6.236, 6.232, 7.512], [6.236, 2.076, 7.512], [2.081, 6.232, 7.512], [2.081, 2.076, 7.512], [8.314, 6.23, 9.114], [4.159, 6.23, 9.114], [8.314, 2.074, 9.114], [4.159, 2.074, 9.114], [4.16, 4.152, 10.441], [0.004, 4.152, 10.441], [0.004, 8.307, 10.441], [4.16, 8.307, 10.441], [2.082, 4.15, 11.851], [6.238, 8.305, 11.851], [2.082, 8.305, 11.851], [6.238, 4.15, 11.851], [0.005, 6.226, 13.479], [0.005, 2.071, 13.479], [4.161, 6.226, 13.479], [4.16, 2.071, 13.479], [6.238, 6.226, 13.632], [2.083, 2.07, 13.633], [2.083, 6.226, 13.632], [6.238, 2.07, 13.633], [4.152, 4.148, 13.7], [-0.004, 4.148, 13.7], [4.152, 8.304, 13.7], [-0.004, 8.304, 13.7], [6.235, 4.149, 15.52], [2.079, 8.305, 15.52], [6.235, 8.305, 15.52], [2.079, 4.149, 15.52], [8.318, 6.221, 15.556], [4.163, 2.065, 15.557], [4.163, 6.221, 15.557], [8.318, 2.065, 15.557], [4.158, 4.143, 15.803], [4.158, 8.298, 15.803], [0.002, 4.143, 15.803], [0.002, 8.298, 15.803], [6.238, 8.298, 17.636], [6.238, 4.143, 17.636], [2.082, 8.298, 17.636], [2.082, 4.143, 17.636], [6.237, 6.221, 17.8], [6.237, 2.065, 17.799], [2.081, 6.221, 17.8], [2.081, 2.065, 17.799], [4.16, 8.296, 17.922], [4.16, 4.141, 17.922], [0.004, 8.296, 17.922], [0.004, 4.141, 17.922], [4.161, 6.219, 19.638], [4.161, 2.063, 19.637], [0.005, 6.219, 19.638], [0.005, 2.063, 19.637], [2.083, 8.298, 19.786], [2.083, 4.143, 19.785], [6.239, 8.298, 19.785], [6.239, 4.143, 19.786], [2.083, 2.065, 19.936], [2.083, 6.22, 19.937], [6.238, 2.065, 19.936], [6.238, 6.22, 19.937], [4.161, 2.064, 21.771], [4.161, 6.219, 21.772], [0.005, 2.064, 21.771], [0.005, 6.219, 21.772], [4.161, 8.297, 21.935], [4.161, 4.142, 21.935], [0.005, 8.297, 21.935], [0.005, 4.142, 21.935], [2.083, 2.063, 22.058], [2.083, 6.219, 22.058], [6.238, 2.063, 22.057], [6.238, 6.218, 22.058], [2.083, 8.297, 23.824], [2.083, 4.142, 23.824], [6.239, 8.297, 23.824], [6.239, 4.141, 23.824], [0.005, 2.058, 23.893], [0.005, 6.214, 23.894], [4.161, 2.058, 23.893], [4.16, 6.214, 23.894], [0.005, 4.136, 24.066], [0.005, 8.291, 24.066], [4.161, 4.136, 24.066], [4.161, 8.291, 24.066]]}}], "notes_on_the_results": {"notes": ["in cell 1 the two interfaces together are rich in the semiconductor's anions, as the search could choose among a face's endings and add atoms; a real contact with fewer to draw on could have another barrier", "the search could add or remove atoms at the chemical potentials given, as if from a reservoir, and the interface energy includes what that gained; had the two crystals been their only source, with pure elements left over or the alloy's proportions shifted, the same cells would give 0.80 J/m², or less if those elements reacted in turn", "the learned potential has this contact's own cell up to 4% from r²SCAN's, so its choice of cells, and the strain energy that the interface energy rests on, are less sure", "along (001) this ordered alloy is a stack of pure planes, and the search tried only three of each face's four endings, so which parent compound's layer meets the contact, and a surplus of up to a plane, may come from that limit or from only a slight preference"]}, "run_times": ["structure search with the learned potential PET-MAD, 4 runs (144 to 205 atoms): 695 to 834 s each on 16 vCPUs (AMD EPYC).", "r²SCAN relaxation in our DFT code (164 atoms): 292 s on 16 vCPUs (AMD EPYC).", "r²SCAN single point in our DFT code (164 atoms): 414 s on 60 vCPUs (Intel Xeon)."]}